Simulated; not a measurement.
{"formula": "C18H22N2O10", "space_group": "P-1", "property": "Bader charges", "method": {"name": "r²SCAN+rVV10, with Bader's analysis of the density", "program": "our DFT code", "known_error": "In our tests on over 100 crystals, our DFT code's and VASP's mean charges of an element differed by 0.01 e in the median, and by about 0.3 e at most, in perchlorates, where our DFT code's match a calculation with all the electrons."}, "notes": ["Sites are numbered by element in the order of the structure's list, and are given only where an element's atoms differ by 0.05 e or more.", "A Bader charge is not an oxidation state: in a salt it's usually smaller, and in an alloy it also counts how the atoms share the space.", "Our own script averages the atoms' charges, and gives any maximum of the density on a bond between two like atoms of a non-metal or metalloid to those atoms.", "The remaining notes are on the crystal's structure and ground state.", "In a crystal of molecules, the gap in r²SCAN+rVV10 was typically 35 to 45% narrower than by G₀W₀ in our tests."], "values": {"mean_charges_e": {"C": 0.4, "H": 0.36, "O": -1.25, "N": -1.32}, "charges_of_unlike_sites_e": {"C1": -0.03, "C2": -0.04, "C3": 0.0, "C4": 0.56, "C5": -0.01, "C6": -0.01, "C7": -0.03, "C8": 1.68, "C9": 1.48, "H1": 0.05, "H2": 0.09, "H3": 0.13, "H4": 0.09, "H5": 0.07, "H6": 0.48, "H7": 0.63, "H8": 0.66, "H9": 0.65, "H10": 0.64, "H11": 0.49}, "mean_basin_volumes_Å3": {"C": 9.1, "H": 3.8, "O": 16.6, "N": 15.5}}, "structure": {"cell": {"a": 6.813, "b": 6.881, "c": 10.325, "alpha": 95.68, "beta": 110.79, "gamma": 97.25}, "sites": [["C", "2i", 0.0051, 0.0512, 0.2125], ["C", "2i", 0.0183, 0.4711, 0.9424], ["C", "2i", 0.0357, 0.2744, 0.4604], ["C", "2i", 0.1402, 0.8755, 0.6113], ["C", "2i", 0.1543, 0.9887, 0.7355], ["C", "2i", 0.1784, 0.2053, 0.2805], ["C", "2i", 0.1907, 0.3161, 0.4054], ["C", "2i", 0.2094, 0.5619, 0.9196], ["C", "2i", 0.3421, 0.2566, 0.222], ["H", "2i", -0.0106, 0.9646, 0.1147], ["H", "2i", 0.0475, 0.3556, 0.5589], ["H", "2i", 0.0914, 0.6457, 0.1387], ["H", "2i", 0.2889, 0.1069, 0.7902], ["H", "2i", 0.3252, 0.4342, 0.4608], ["H", "2i", 0.3072, 0.9781, 0.1147], ["H", "2i", 0.3296, 0.8097, 0.3972], ["H", "2i", 0.3582, 0.5256, 0.7904], ["H", "2i", 0.4032, 0.0258, 0.6093], ["H", "2i", 0.413, 0.6633, 0.3099], ["H", "2i", 0.4715, 0.1669, 0.0825], ["O", "2i", 0.2241, 0.4689, 0.8069], ["O", "2i", 0.2916, 0.906, 0.557], ["O", "2i", 0.3381, 0.7058, 0.9965], ["O", "2i", 0.3914, 0.8005, 0.3254], ["O", "2i", 0.4574, 0.4263, 0.2586], ["N", "2i", 0.3633, 0.1247, 0.1263]], "relaxed_in": "r²SCAN+rVV10", "starting_structure": "a measured one from the Crystallography Open Database"}, "ground_state": {"method": "r²SCAN+rVV10", "program": "our DFT code", "energy_above_hull_meV_per_atom": 150, "magnetic_order": "none"}, "notes_on_the_results": {"notes": ["The remaining notes are on the crystal's structure and ground state.", "Its volume ends 10% smaller than in the measured structure from which it began. The calculation leaves out thermal and zero-point expansion."]}, "run_times": {"this_property": ["Our DFT code, r²SCAN+rVV10 single point with Bader charges (52 atoms, 112 k-points): 47 s on 16 vCPUs (Intel Xeon)."]}}